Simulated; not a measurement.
{"formula": "TmMo6Se8", "space_group": "R-3", "property": "plasma frequency and Fermi velocity", "method": {"name": "r²SCAN", "program": "Our DFT code and BoltzTraP2 26.3.1", "known_error": "In our tests on 28 metals, its plasma frequencies missed the measured ones by 13% in the median and were mostly too high, most of all in the magnets Fe and FeSn, at 1.7 and 2.6 times the measured."}, "notes": ["BoltzTraP2 interpolated the bands from 342 irreducible k-points. The sums over the Fermi surface are at 300 K, without spin–orbit coupling. The plasma frequency is Drude's, unscreened. All electrons are taken to have one mean free path λ, which isn't calculated. Correlations that make electrons heavier are left out.", "The remaining notes are on the crystal's structure and ground state.", "Tm is calculated as trivalent, with its 4f electrons held in the core, so their moment and levels are left out. Its PAW file is pslibrary's, regenerated with an added f projector that was set by agreement with VASP."], "structure": {"cell": {"a": 9.494, "c": 11.75}, "sites": [["Tm", "3a", 0, 0, 0], ["Mo", "18f", 0.0181, 0.17, 0.4057], ["Se", "6c", 0, 0, 0.2351], ["Se", "18f", 0.0067, 0.6259, 0.7483]], "relaxed_in": "r²SCAN", "starting_structure": "a calculated one from the Materials Project"}, "values": {"plasma_frequency_eV": 1.26, "rms_fermi_velocity_1e5_m_per_s": 1.55, "resistivity_times_mean_free_path_1e-16_ohm_m2": 51.3, "lowest_plasma_frequency_eV": 0.86, "highest_plasma_frequency_eV": 1.8, "resistivity_times_mean_free_path_along_best_axis_1e-16_ohm_m2": 25.3, "resistivity_times_mean_free_path_along_worst_axis_1e-16_ohm_m2": 105}, "ground_state": {"method": "r²SCAN", "program": "our DFT code", "energy_above_hull_meV_per_atom": 27, "magnetic_order_without_4f_moments": "none"}, "notes_on_the_results": {"notes": ["The plasma frequency is 0.86 eV in the ab plane and 1.80 along c, with a root mean square of 1.26. On their own k-mesh, these sums have 0.51 states per eV and atom at the Fermi level.", "The resistivity times λ is 105 × 10⁻¹⁶ Ω m² in the ab plane and 25.3 along c, with a harmonic mean of 51.3.", "The remaining notes are on the crystal's structure and ground state.", "The ground state's Fermi level lies about 0.2 eV below a gap of about 1.0 eV, with 1 hole between them for every 15 atoms."]}, "run_times": {"this_property": ["Our DFT code, r²SCAN single point with band energies, 5 runs (15 atoms, 175 k-points): from 12 s (bands at 46 k-points) to 46 s (bands at 320 k-points) on 16 vCPUs (AMD EPYC), summing to 2.7 min.", "BoltzTraP2, band interpolation and Boltzmann transport, 3 runs (15 atoms, 2 bands): from 2 s (46 irreducible k-points) to 3 s (342 irreducible k-points) on 4 vCPUs (AMD EPYC), summing to 7 s.", "Together these used 44 vCPU-minutes."]}}